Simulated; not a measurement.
{"compound": "Zr2(C8H13O3)2(OiPr)6", "formula": "C34H68O12Zr2", "g_per_mol": 851.4, "ligands_with_charges_guessed_from_their_bond_lengths": {"C8H13O3": "CC([O-])=CC(=O)OC(C)(C)C, bound by 2 O", "OiPr": "CC(C)[O-], bound 4 by 1 O, 2 by 1 O to 2 metal atoms"}, "crystal": "The start is a measured structure (at 213 K, Patil et al., 2003, doi:10.1039/b304419j; COD 7204674). As it's used here, it's in P-1 and is made of molecules, with 2 C34H68O12Zr2 in a primitive cell.", "method": "Plane-wave PAW DFT in VASP 6.6.1, at 520 eV, without spin–orbit coupling. rev-vdW-DF2 relaxed the crystal, with its cell and in its starting symmetry unless a mode at Γ proved clearly unstable, and the free molecule. r²SCAN-D4, r²SCAN+rVV10 and, in all but the dearest crystals, PBE0-D4 are single points on those structures. The compound is taken to stay this crystal and to evaporate whole: melting, other crystal forms, the loss of a ligand and decomposition weren't calculated, so a value doesn't show that it can be sublimed. Each molecule is in a cube that keeps it over 9 Å from its images, with a dipole correction. The crystal's k-mesh is 2×2×1 for its energies, in a primitive cell of 10.8×13.1×16.0 Å, and repeats over at least 10.5 Å for its relaxation. PBE0's exact exchange is cut off at 7 Å in both phases. No other size of molecule was tried in the vapour. Every method shares rev-vdW-DF2's harmonic vibrations. The crystal has no thermal expansion or disorder, which overstates the entropy of sublimation and the pressure. The gas is ideal, with one conformer and any mirror image. Above its melting point the real pressure is the liquid's, which is lower. The vibrations come from finite differences, of 0.007 Å in the gas and 0.015 Å in the crystal, in a cell of 232 atoms at one k-point, with Phonopy and no dipole–dipole correction. Imaginary modes count as real, and none as under 8 cm⁻¹. By our own approximation, each group that can turn has a weak further spring, so that its entropy tends to a free rotor's and doesn't grow without limit.", "known_errors": ["In a check against measurements, rev-vdW-DF2 met our marks for enthalpies and temperatures, but missed our mark for changes between like compounds. They're mostly halides, carbonyls, cyclopentadienyls and β-diketonates, with no amide or alkoxide. Some vibrations, single points and gases' shapes were redone after its first scores.", "On 69 measured crystals the enthalpy's mean error was 13% in rev-vdW-DF2, 13% in r²SCAN-D4, 19% in r²SCAN+rVV10 and 11% in PBE0-D4, with biases of +8%, +3%, +17% and +3%. Part of that is the measurements', as two of one compound differ by 13% on average, in the 39 that have several. In rev-vdW-DF2 the change between 92 like pairs was off by 14 kJ/mol (81% of its mean size), with the right sign in 40 of the 53 changes of 10 kJ/mol or more.", "On 29, the kelvins at which a measured pressure is reached were off by 8%, 12%, 8% and 12%, in that order of methods, and the pressures by a mean 1.0, 1.6, 1.0 and 1.7 powers of ten. For the 16 metal-organics, hypothetical packings included, log10 of the calculated pressure over the measured one averaged +1.2, +1.9, +0.1 and +2.4, and 9 M(acac)3's entropies of sublimation were 12 to 20% too high, which r²SCAN+rVV10's high enthalpies offset.", "Hypothetical packings were off by 24% in 25 enthalpies and 15% in 6 temperatures, in rev-vdW-DF2. The worst temperature, ZrBr4's, was off by -44%.", "A second DFT program, our DFT code, repeated 44 early crystals' static energies on the same structures. It differed by a mean 1.5% in r²SCAN+rVV10, but was always lower in rev-vdW-DF2: by 4 to 7% for compounds with carbon, and by up to 18% for halides.", "In small crystals, 680 eV (six tested) or finer grids (five) moved the static energies by 0.6% at most. Another 3 Å on the least vacuum and the mesh's least repeat (eleven) moved them by up to 0.3%, or 2% in SbI3. A larger cell for the vibrations moved six crystals' entropies by up to 1.6%, and their lowest optical modes by up to 7%, but in 39 whose first cell had forces of over 0.04 eV/Å it moved the entropy by up to 6%, and in 17 of those a low mode by 10 to 58%. ", "For a random 30 early molecules of over 35 atoms, a longer search of the gas's shapes, from another seed, gained at most 0.6 kJ/mol (0.3% of the static energy). "], "spin": {"net_unpaired_electrons": "0", "about": "No other spin of the crystal's own molecule was calculated. The monomer's spin was chosen separately."}, "sublimation": [{"change": "Zr2(C8H13O3)2(OiPr)6, crystal → Zr2(C8H13O3)2(OiPr)6, gas", "static_energy_kJ_per_mol": {"rev-vdW-DF2": 184.5, "r²SCAN-D4": 158.2, "r²SCAN+rVV10": 190.7, "PBE0-D4": 150.1, "range": "40.6 kJ/mol, 24% of their mean size"}, "enthalpy_at_298_K_kJ_per_mol": {"rev-vdW-DF2": 181.6, "r²SCAN-D4": 155.4, "r²SCAN+rVV10": 187.8, "PBE0-D4": 147.3, "range": "40.5 kJ/mol, 24% of their mean size"}, "entropy_at_298_K_and_1_bar_J_per_mol_K": 330, "zero_point_change_kJ_per_mol": -4.3}, {"change": "1/2 Zr2(C8H13O3)2(OiPr)6, crystal → ZrC17H34O6 (the monomer), gas", "static_energy_kJ_per_mol": {"rev-vdW-DF2": 180.8, "r²SCAN-D4": 166.8, "r²SCAN+rVV10": 192.0, "PBE0-D4": 152.2, "range": "39.8 kJ/mol, 23% of their mean size"}, "enthalpy_at_298_K_kJ_per_mol": {"rev-vdW-DF2": 176.8, "r²SCAN-D4": 162.8, "r²SCAN+rVV10": 188.0, "PBE0-D4": 148.3, "range": "39.7 kJ/mol, 23% of their mean size"}, "entropy_at_298_K_and_1_bar_J_per_mol_K": 333, "zero_point_change_kJ_per_mol": -5.5}], "vapour_pressure_over_the_crystal": {"°C": [25, 125, 175, 225], "log10_Pa": {"r²SCAN-D4": [-4.9, 1.9, 4.2, 6.0], "r²SCAN+rVV10": [-10.3, -2.1, 0.7, 2.8], "PBE0-D4": [-3.3, 3.2, 5.3, 7.0]}, "K_at_which_it_is_133_Pa_(1_Torr)": {"rev-vdW-DF2": 455, "r²SCAN-D4": 403, "r²SCAN+rVV10": 481, "PBE0-D4": 377, "range": "104 K, 24% of their mean size"}, "share_of_the_molecules_there": {"Zr2(C8H13O3)2(OiPr)6": {"rev-vdW-DF2": 0.17, "r²SCAN-D4": 0.87, "r²SCAN+rVV10": 0.43, "PBE0-D4": 0.49}, "ZrC17H34O6 (the monomer)": {"rev-vdW-DF2": 0.83, "r²SCAN-D4": 0.13, "r²SCAN+rVV10": 0.57, "PBE0-D4": 0.51}}}, "parts_of_the_first_static_energy_kJ_per_mol": {"parting_the_rigid_molecules_in_rev-vdW-DF2": 190.7, "their_relaxing_in_the_gas_in_rev-vdW-DF2": -6.3, "the_D4_term_of_r²SCAN-D4": 116.7, "the_D4_term_of_PBE0-D4": 180.1}, "in_rev-vdW-DF2": {"mean_bonds_Å": {"measured": {"Zr–O": 2.093, "Zr to Zr (bridged, and perhaps no bond)": 3.503}, "relaxed_crystal": {"Zr–O": 2.107, "Zr to Zr (bridged, and perhaps no bond)": 3.504}, "gas": {"Zr–O": 2.108, "Zr to Zr (bridged, and perhaps no bond)": 3.498}}, "crystal": {"density_g_per_cm3": 1.302, "short_contacts_between_molecules_Å": {"C···H": 2.68, "O···H": 2.46, "H···H": 2.22}, "lowest_optical_modes_at_Γ_cm-1": "10 19 23 24 25 29 32 34 36 38 40 40", "space_group": "P-1", "hall_symbol": "-P 1", "cell_Å_and_degrees": [10.772, 13.071, 15.962, 104.831, 91.112, 90.007], "fractional_sites": "Zr 0.5949 0.4474 0.0697; Zr 0.0718 0.0959 0.4590; O 0.6527 0.1108 0.0694; O 0.5993 0.2816 0.0796; O 0.7041 0.3679 0.9595; O 0.7514 0.4929 0.1322; O 0.4854 0.4678 0.1685; O 0.5579 0.5881 0.0293; O 0.1638 0.0421 0.1826; O 0.0955 0.0792 0.3206; O 0.2242 0.9814 0.4269; O 0.1977 0.2063 0.4969; O 0.9267 0.1848 0.4583; O 0.0485 0.0491 0.5753; C 0.6607 0.2002 0.0421; C 0.7404 0.1928 0.9714; C 0.7586 0.2775 0.9344; C 0.8477 0.2669 0.8613; C 0.9576 0.4316 0.0917; C 0.8937 0.4910 0.2491; C 0.2890 0.4930 0.2382; C 0.4912 0.4942 0.3231; C 0.7335 0.7076 0.0465; C 0.5818 0.7171 0.1691; C 0.6151 0.1810 0.2268; C 0.4363 0.1191 0.1193; C 0.5919 0.9899 0.1472; C 0.8775 0.5067 0.1581; C 0.4198 0.4479 0.2381; C 0.5998 0.6942 0.0716; C 0.5717 0.1036 0.1424; C 0.1725 0.0314 0.2644; C 0.2697 0.9653 0.2792; C 0.2908 0.9444 0.3601; C 0.3993 0.8771 0.3732; C 0.4045 0.2305 0.4504; C 0.2541 0.3831 0.4944; C 0.8270 0.3287 0.5577; C 0.8497 0.3252 0.3996; C 0.2570 0.0508 0.6383; C 0.1013 0.1963 0.6981; C 0.1099 0.1107 0.0643; C 0.1136 0.2327 0.2141; C 0.9446 0.0924 0.1678; C 0.2981 0.2781 0.5098; C 0.8310 0.2594 0.4648; C 0.1209 0.0792 0.6553; C 0.0799 0.1218 0.1592; H 0.7866 0.1178 0.9445; H 0.7983 0.2793 0.8036; H 0.8929 0.1892 0.8443; H 0.9188 0.3297 0.8801; H 0.9329 0.3487 0.0887; H 0.9411 0.4443 0.0269; H 0.0572 0.4440 0.1085; H 0.8337 0.5460 0.2947; H 0.9909 0.5050 0.2724; H 0.8673 0.4094 0.2490; H 0.2937 0.5800 0.2513; H 0.2317 0.4722 0.2880; H 0.2439 0.4621 0.1742; H 0.4986 0.5810 0.3349; H 0.5859 0.4616 0.3199; H 0.4439 0.4759 0.3783; H 0.7946 0.6520 0.0689; H 0.7669 0.7890 0.0755; H 0.7401 0.6913 0.9755; H 0.4843 0.7021 0.1823; H 0.6051 0.8003 0.2005; H 0.6414 0.6662 0.1980; H 0.7126 0.1665 0.2414; H 0.5587 0.1681 0.2802; H 0.6048 0.2637 0.2242; H 0.4187 0.2002 0.1145; H 0.3774 0.1027 0.1699; H 0.4095 0.0624 0.0578; H 0.5602 0.9336 0.0868; H 0.5383 0.9754 0.2011; H 0.6909 0.9756 0.1586; H 0.9045 0.5895 0.1602; H 0.4123 0.3607 0.2285; H 0.5404 0.7490 0.0463; H 0.3284 0.9291 0.2248; H 0.4712 0.9285 0.4132; H 0.4410 0.8345 0.3119; H 0.3698 0.8205 0.4096; H 0.4332 0.1541 0.4615; H 0.4857 0.2841 0.4617; H 0.3738 0.2167 0.3819; H 0.2230 0.3712 0.4263; H 0.3295 0.4425 0.5083; H 0.1755 0.4143 0.5363; H 0.8185 0.2792 0.6037; H 0.7479 0.3837 0.5659; H 0.9136 0.3754 0.5736; H 0.9361 0.3722 0.4156; H 0.7715 0.3797 0.4001; H 0.8573 0.2734 0.3337; H 0.3099 0.0664 0.7000; H 0.2975 0.0983 0.5976; H 0.2659 0.9666 0.6044; H 0.1401 0.2454 0.6581; H 0.1472 0.2186 0.7626; H 0.0014 0.2133 0.7059; H 0.2063 0.1340 0.0574; H 0.0477 0.1618 0.0374; H 0.0967 0.0283 0.0263; H 0.0894 0.2438 0.2823; H 0.0627 0.2913 0.1883; H 0.2136 0.2479 0.2100; H 0.9276 0.0086 0.1341; H 0.8843 0.1407 0.1367; H 0.9191 0.1056 0.2360; H 0.3309 0.2922 0.5784; H 0.7411 0.2158 0.4492; H 0.0843 0.0324 0.6982"}, "gas": {"Zr2(C8H13O3)2(OiPr)6": {"search": "The learned potential OrbMol-v2 relaxed 72 shaken starts, with any groups turned, and no other isomer tried. DFT relaxed the shape that it has in the crystal's start, and the potential's lowest. They ended within 0.3 kJ/mol.", "ligand_atoms_at_bonding_distance": "Zr has 6 O (×2)", "dipole_D": 0.0, "symmetry_within_0.3_Å": {"symmetry_number": 1}, "lowest_modes_cm-1": "11 14 16 20 25 26 27 27 28 32 38 39", "structure_Å": "Zr -0.025 1.131 1.334; Zr 0.025 -1.131 -1.334; O 2.960 4.223 2.483; O -2.960 -4.223 -2.483; O 1.641 2.423 2.043; O -1.641 -2.423 -2.043; O -0.012 2.747 -0.110; O 0.012 -2.747 0.110; O -1.424 2.089 2.298; O 0.592 -0.067 2.746; O 1.424 -2.089 -2.298; O -0.592 0.067 -2.746; O -1.265 -0.193 0.223; O 1.265 0.193 -0.223; C 1.997 3.612 1.761; C -1.997 -3.612 -1.761; C 1.477 4.402 0.710; C -1.477 -4.402 -0.710; C 0.515 3.922 -0.177; C -0.515 -3.922 0.177; C 0.033 4.793 -1.306; C -0.033 -4.793 1.306; C -2.447 4.242 1.944; C -1.846 3.399 4.258; C 1.619 -2.054 3.606; C 0.592 -0.313 5.134; C 2.447 -4.242 -1.944; C 1.846 -3.399 -4.258; C -1.619 2.054 -3.606; C -0.592 0.313 -5.134; C -3.604 0.421 0.108; C -2.723 -1.058 1.984; C 3.604 -0.421 -0.108; C 2.723 1.058 -1.984; C 2.634 3.215 4.715; C 4.406 2.326 3.116; C 4.613 4.629 4.092; C -2.634 -3.215 -4.715; C -4.406 -2.326 -3.116; C -4.613 -4.629 -4.092; C -2.320 3.022 2.855; C 1.340 -0.569 3.826; C 2.320 -3.022 -2.855; C -1.340 0.569 -3.826; C -2.605 -0.655 0.519; C 2.605 0.655 -0.519; C 3.642 3.551 3.618; C -3.642 -3.551 -3.618; H 1.880 5.405 0.583; H -1.880 -5.405 -0.583; H 0.287 4.318 -2.267; H 0.470 5.799 -1.274; H -1.066 4.866 -1.267; H -0.287 -4.318 2.267; H -0.470 -5.799 1.274; H 1.066 -4.866 1.267; H -1.475 4.757 1.869; H -2.755 3.935 0.933; H -3.192 4.951 2.340; H -1.752 2.500 4.885; H -2.551 4.094 4.741; H -0.858 3.885 4.199; H 0.671 -2.615 3.622; H 2.277 -2.454 4.394; H 2.092 -2.214 2.626; H -0.375 -0.842 5.119; H 0.393 0.762 5.261; H 1.174 -0.668 6.000; H 1.475 -4.757 -1.869; H 2.755 -3.935 -0.933; H 3.192 -4.951 -2.340; H 1.752 -2.500 -4.885; H 2.551 -4.094 -4.741; H 0.858 -3.885 -4.199; H -0.671 2.615 -3.622; H -2.277 2.454 -4.394; H -2.092 2.214 -2.626; H 0.375 0.842 -5.119; H -0.393 -0.762 -5.261; H -1.174 0.668 -6.000; H -3.443 1.336 0.699; H -4.637 0.072 0.271; H -3.482 0.668 -0.958; H -1.950 -1.800 2.236; H -3.714 -1.501 2.175; H -2.594 -0.186 2.644; H 3.443 -1.336 -0.699; H 4.637 -0.072 -0.271; H 3.482 -0.668 0.958; H 1.950 1.800 -2.236; H 3.714 1.501 -2.175; H 2.594 0.186 -2.644; H 2.068 4.117 4.998; H 3.174 2.858 5.606; H 1.930 2.438 4.395; H 3.727 1.528 2.793; H 5.042 1.939 3.928; H 5.059 2.604 2.275; H 5.311 4.902 3.287; H 5.192 4.258 4.950; H 4.066 5.531 4.401; H -2.068 -4.117 -4.998; H -3.174 -2.858 -5.606; H -1.930 -2.438 -4.395; H -3.727 -1.528 -2.793; H -5.042 -1.939 -3.928; H -5.059 -2.604 -2.275; H -5.311 -4.902 -3.287; H -5.192 -4.258 -4.950; H -4.066 -5.531 -4.401; H -3.315 2.533 2.937; H 2.312 -0.028 3.862; H 3.315 -2.533 -2.937; H -2.312 0.028 -3.862; H -2.779 -1.552 -0.102; H 2.779 1.552 0.102"}, "ZrC17H34O6 (the monomer)": {"search": "The learned potential OrbMol-v2 relaxed 56 shaken starts, with its groups turned and its ligands swung about the metal. DFT relaxed the shape that it has in the crystal's start, and the potential's lowest. The first ended lower, by 0.4 kJ/mol. A longer search with the potential, from another seed, then proposed a form. DFT relaxed that, which gained under 0.3 kJ/mol, if anything.", "net_unpaired_electrons": 0, "ligand_atoms_at_bonding_distance": "Zr has 5 O", "dipole_D": 1.71, "symmetry_within_0.3_Å": {"symmetry_number": 1, "is_chiral": true}, "lowest_modes_cm-1": "8i 11 16 18 20 22 30 31 35 43 46 52", "structure_Å": "Zr -0.458 0.063 -0.468; O 3.337 -1.026 1.557; O 1.270 -0.581 0.737; O 1.193 0.275 -1.823; O -0.883 1.313 0.982; O -1.315 -1.678 -0.267; O -1.531 0.912 -1.859; C 2.522 -0.641 0.560; C 3.182 -0.326 -0.658; C 2.485 0.104 -1.776; C 3.211 0.417 -3.055; C -0.827 3.650 1.534; C -2.427 2.047 2.669; C -3.341 -2.442 -1.325; C -3.146 -2.239 1.193; C -2.051 3.063 -2.796; C -2.852 0.909 -3.864; C 2.125 -0.148 3.527; C 1.887 -2.582 2.820; C 4.085 -1.714 3.669; C -1.696 2.406 1.378; C -2.420 -2.551 -0.113; C -1.738 1.595 -3.078; C 2.808 -1.367 2.909; H 4.264 -0.431 -0.696; H 2.811 -0.217 -3.862; H 4.293 0.260 -2.971; H 3.013 1.462 -3.340; H -0.065 3.481 2.312; H -0.313 3.880 0.589; H -1.435 4.523 1.821; H -3.032 1.139 2.528; H -3.092 2.866 2.985; H -1.698 1.856 3.473; H -3.742 -1.418 -1.402; H -4.183 -3.147 -1.242; H -2.788 -2.664 -2.249; H -3.567 -1.220 1.155; H -2.449 -2.294 2.043; H -3.969 -2.950 1.367; H -2.978 3.144 -2.207; H -2.181 3.625 -3.734; H -1.234 3.526 -2.223; H -2.604 -0.148 -4.039; H -3.004 1.399 -4.839; H -3.796 0.954 -3.298; H 2.801 0.721 3.498; H 1.897 -0.365 4.582; H 1.192 0.108 3.010; H 0.948 -2.347 2.305; H 1.653 -2.927 3.840; H 2.392 -3.405 2.291; H 4.601 -2.560 3.193; H 3.839 -1.990 4.704; H 4.769 -0.853 3.688; H -2.446 2.592 0.579; H -2.018 -3.584 -0.059; H -0.796 1.536 -3.663"}}}, "doubts": ["Some of these results are doubtful; see the notes after them."], "notes_on_the_results": {"doubts": ["Free ZrC17H34O6 (the monomer) has 2 modes under 15 cm⁻¹ in size. Unless it's only a group's turning, such a mode swings too far in the harmonic model, and each may overstate the pressure two to four times."]}, "run_times": ["r²SCAN single point on a molecule, to choose its spin, in VASP (116 atoms): 161 s on 32 vCPUs (AMD EPYC).", "rev-vdW-DF2 relaxation of a crystal and its cell in VASP (232 atoms): 2,199 s on 32 vCPUs (Intel Xeon).", "rev-vdW-DF2 force constants of a crystal by finite differences in VASP, 19 runs (232 atoms): 2,236 to 5,009 s each on 32 vCPUs (AMD EPYC, Intel Xeon).", "phonons and free energies from the force constants, in Phonopy (232 atoms): 8 s on 4 vCPUs (AMD EPYC).", "single points on a crystal, up to r²SCAN+rVV10, in VASP (232 atoms): 1,221 s on 32 vCPUs (AMD EPYC).", "single points on a crystal, up to PBE0, in VASP (232 atoms): 8,553 s on 32 vCPUs (AMD EPYC).", "rev-vdW-DF2 single point on a molecule in its crystal's shape, in VASP, 2 runs (116 atoms): 305 to 341 s each on 32 vCPUs (AMD EPYC).", "a search of a molecule's shapes, with the learned potential OrbMol-v2, 4 runs (58 to 116 atoms): 88 to 1,928 s each on 8 vCPUs (AMD EPYC, Intel Xeon).", "rev-vdW-DF2 relaxation of a molecule in VASP, 2 runs (116 atoms): 3,784 to 4,306 s each on 32 vCPUs (AMD EPYC, Intel Xeon).", "rev-vdW-DF2 force constants of a molecule by finite differences in VASP, 25 runs (116 atoms): 1,744 to 6,603 s each on 32 vCPUs (AMD EPYC, Intel Xeon).", "single points on a molecule, up to r²SCAN+rVV10, in VASP (116 atoms): 1,163 s on 32 vCPUs (Intel Xeon).", "single points on a molecule, up to PBE0, in VASP (116 atoms): 6,076 s on 32 vCPUs (AMD EPYC).", "r²SCAN single point on a molecule, to choose its spin, in VASP (58 atoms): 68 s on 16 vCPUs (AMD EPYC).", "rev-vdW-DF2 relaxation of a molecule in VASP, 3 runs (58 atoms): 833 to 4,517 s each on 16 vCPUs (AMD EPYC, Intel Xeon).", "rev-vdW-DF2 force constants of a molecule by finite differences in VASP, 11 runs (58 atoms): 2,345 to 4,245 s each on 16 vCPUs (AMD EPYC, Intel Xeon).", "single points on a molecule, up to r²SCAN+rVV10, in VASP (58 atoms): 1,190 s on 16 vCPUs (AMD EPYC).", "single points on a molecule, up to PBE0, in VASP (58 atoms): 906 s on 16 vCPUs (AMD EPYC)."]}